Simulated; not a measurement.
{"formula": "HfZrN", "space_group": "P3m1", "property": "phonon-limited electrical resistivity", "method": {"name": "An attempt at harmonic phonons and their coupling to the electrons by linear response in r²SCAN, without spin–orbit coupling, and then at the Boltzmann equation, whose result our own script scales to the converged plasma energy", "program": "dft", "known_error": "In our tests it gave 0.35 to 1.6 times the measured resistivities of 37 compounds, and typically 0.85 times."}, "notes": ["Hf and Zr are ordered here on sites with like surroundings, over which a real sample may mix them at random. The resistivity is the ordered model's. Scattering by disorder is left out, and can far outweigh the phonons', so the disordered alloy's may be many times higher.", "The DFT code relaxed the crystal again in r²SCAN, where its volume is the same. Linear response gave its harmonic phonons and their coupling to the electrons, on a mesh that stands for a supercell 16 Å wide. The electrons' smearing of 0.4 eV, with which the phonons were calculated, can hide a weak charge-density wave. For the sums over the Fermi surface, the phonons and their coupling were interpolated onto a much denser mesh."], "caution": "Some of these results are doubtful; see the notes after them.", "structure": {"cell": {"a": 3.255, "c": 5.215}, "sites": [["Hf", "1a", 0, 0, 0], ["Zr", "1b", "1/3", "2/3", 0.4882], ["N", "1c", "2/3", "1/3", 0.2364]], "relaxed_in": "r²SCAN", "starting_structure": "a calculated one from the Alexandria database"}, "values": {"resistivity_300K_microohm_cm": null}, "ground_state": {"method": "r²SCAN", "program": "dft", "energy_above_hull_meV_per_atom": 20, "magnetic_order": "ferromagnetic", "kind_of_order_is_decided_in_this_method": false}, "notes_on_the_results": {"notes": ["No value is given. The ground state has moments, which a run in PBEsol didn't keep, and this calculation is of the crystal without them.", "The run's numbers follow all the same. They may be far off.", "By the Boltzmann equation, phonons give a perfect crystal 53.3 μΩ cm at 300 K, as the inverse of its mean conductivity. It is 54.9 in the plane of a and b, and 50.3 along c.", "Carriers, in r²SCAN: a plasma energy of 3.97 eV, 0.88 states per eV per atom at the Fermi level, and a root mean square speed of 0.33 × 10⁶ m/s. The plasma energy is a root mean square over directions. It is 3.89 in the plane of a and b, and 4.14 along c. The density of states is averaged over much less than 0.1 eV, and a mean over that range differs from it.", "Scattering: λ = 0.73, and λ_tr = 0.80 with each collision counted by how much it turns the current. Half of λ_tr comes from phonons under 18.9 meV. The lifetime, by Drude's formula, is 5.82 fs.", "In μΩ cm, the resistivity is 1207 λ_tr over the square of the plasma energy in eV, times 0.90 for how fully 300 K excites the phonons, and times 0.96 for the rest: the current favours the states that scatter least, and the bands change within kT of the Fermi level. With only the temperature and the phonons' excitation changed, as in Ziman's formula, it rises by 0.393% per K at 300 K, and falls to 7.11 μΩ cm at 77 K, where that formula errs high. Half of the resistivity at 77 K comes from phonons under 14.6 meV.", "The mean free path, weighted by the current, is 2.52 nm. That is so short that a real crystal's resistivity would begin to saturate, below this value. A square wire 8 nm wide along c, the best of three directions at right angles, would have 62.3 μΩ cm, if its walls scatter every electron diffusely. Wires in other directions may differ: in our two tests on cubic metals, they gave up to 7% more in NiAl, and about twice as much in ReO₃.", "By Drude's formula, the resistivity is scaled from the plasma energy on the Fermi surface's mesh to the converged one. The mean free path isn't scaled, and its change with the mesh isn't given. With an eighth of the points on the mesh for the Fermi surface, the resistivity comes out 1% lower, and changes by up to 2% along single directions, and the wire's differs by 2%. The full mesh's density of states is within 3% of the converged one. There were 2 runs, in which the phonons' mesh, the k-points and the Fermi surface's mesh stood for supercells of the following widths. At 12, 37 and 99 Å, some phonons came out imaginary between the calculated wavevectors, and λ was 0.74. The run at 16, 31 and 94 Å gave this result. Since another run had very soft or imaginary phonons, the crystal may be nearly unstable, and the result is rougher than usual. At q = (0, 0, 0.5) and q = (0.5, 0, 0.5) in the reciprocal axes of the cell that is given, where a distortion would double the primitive cell, the phonons are merely interpolated, so an instability there could be missed.", "The remaining notes are on the crystal's structure and ground state.", "DFT often gives a metal weak moments that the real one lacks, so this one's may not be real."]}, "run_times": {"this_property": ["r²SCAN single point (3 atoms, 240 k-points): 7 s on 4 vCPUs (AMD EPYC).", "r²SCAN relaxation (3 atoms, 972 k-points, 4 steps): 11 s on 4 vCPUs (AMD EPYC).", "r²SCAN relaxation (3 atoms, 5,200 k-points, 2 steps): 11 s on 16 vCPUs (AMD EPYC).", "r²SCAN DFPT electron–phonon coupling with its ground state, Boltzmann resistivity and Eliashberg equations (3 atoms, 972 k-points, 36-point q-mesh, 18,432-point fine k- and q-mesh): 39 min on 16 vCPUs (AMD EPYC).", "r²SCAN DFPT electron–phonon coupling with its ground state, Boltzmann resistivity and Eliashberg equations (3 atoms, 600 k-points, 75-point q-mesh, 16,200-point fine k- and q-mesh): 4.2 min on 60 vCPUs (Intel Xeon).", "Together these used 15 vCPU-hours."]}}